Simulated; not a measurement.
{"formula": "CsIn2CrF6", "space_group": "Pnnm", "property": "relaxed structure and formation energy", "method": {"name": "r²SCAN+U (U = 1 eV on Cr)", "program": "dft", "known_error": "On oxides and halides with a U in our tests, it missed measured formation enthalpies by 0.03 eV per atom and volumes by 1% on average. Its competing phases and elements may have used any of our builds. Put on one zero, their energies agreed within 0.13 meV per atom in nine of ten, but about one magnetic run in fifty ended in another state."}, "notes": ["A learned potential took the relaxation's first steps, and DFT finished it. No distortion of lower symmetry was looked for, except any that an order of spins or orbitals brings, so the crystal may be unstable against one.", "The hull is built from a list of measured and predicted phases of these elements, in the same method. Most of those were relaxed by a learned potential and then loosely by DFT, which in a few left the potential's cell as it was.", "The energies of the metals with a U, and of O₂, F₂ and Cl₂, each have a shift that is fitted to measured formation enthalpies.", "In our tests on fluorides of Cr and Co, the method favoured the metal's higher valence by about 0.2 eV per metal atom, which bears on the energy above the hull.", "A label such as F1 counts that element's sites, in the structure's order.", "The formation energy is relative to bcc Cs, tetragonal In, Cr's fitted energy and F₂'s fitted energy.", "Our list of phases has no other structure of this formula, so none was compared.", "In our tests on five chlorides and bromides, the gap in r²SCAN with a U was up to 1.5 eV too narrow. We have tested no fluoride, whose gap may be several eV too narrow.", "r²SCAN+U can choose the wrong magnetic order, or give one to a crystal that really has none."], "caution": "Some of these results are doubtful; see the notes after them.", "values": {"formation_energy_eV_per_atom": -2.579, "energy_above_hull_meV_per_atom": 56, "band_gap_eV": 2.91, "gap_is_direct": false, "least_direct_gap_eV": 2.92, "density_g_per_cm3": 4.41, "volume_Å3_per_atom": 19.9, "magnetic_order": "ferromagnetic", "kind_of_order_is_decided_in_this_method": false, "net_moment_μB_per_formula_unit": 3.0, "dimensions_of_bonding": 3, "is_polar": false, "nearest_neighbours_Å": {"Cr–F": 1.93, "In–F": 2.32, "Cs–F": 3.01}, "neighbours": {"Cs": "6 F (4 at 3.01 and 2 at 3.02 Å)", "In": "3 F (2 at 2.32 and 1 at 2.43 Å) [InF₃ trigonal pyramid]", "Cr": "6 F at 1.93 Å [CrF₆ octahedron]", "F1": "1 Cr at 1.93 Å, 1 In at 2.43 Å (Cr–F–In 135°) and 1 Cs at 3.02 Å", "F2": "1 Cr at 1.93 Å, 1 In at 2.32 Å (Cr–F–In 121°) and 1 Cs at 3.01 Å"}, "shortest_distances_of_other_pairs_Å": {"In–Cr": 3.7, "Cs–In": 3.84}, "lowest_mixture_of_other_formulas": [{"formula": "CsIn2F6", "space_group": "Cm", "share_of_atoms": 0.4, "formation_energy_eV_per_atom": -2.844, "structure_is_from": "our own calculations"}, {"formula": "CsCr3F9", "space_group": "P6/mmm", "share_of_atoms": 0.289, "formation_energy_eV_per_atom": -3.022, "structure_is_from": "Alexandria"}, {"formula": "CsCrF4", "space_group": "P-62m", "share_of_atoms": 0.2, "formation_energy_eV_per_atom": -3.119, "structure_is_from": "the Materials Project"}, {"formula": "In", "share_of_atoms": 0.111}], "energy_above_that_mixture_meV_per_atom": 56}, "structure": {"cell": {"a": 7.348, "b": 9.185, "c": 5.898}, "sites": [["Cs", "2a", 0, 0, 0], ["In", "4g", 0.4386, 0.2375, 0], ["Cr", "2c", 0, 0.5, 0], ["F", "4g", 0.1218, 0.3141, 0], ["F", "8h", 0.1602, 0.5676, 0.2367]], "relaxed_in": "r²SCAN+U (U = 1 eV on Cr)", "before_relaxation": {"source": "a calculated one from the Alexandria database", "space_group": "P2_1/c", "cell": {"a": 6.078, "b": 7.439, "c": 10.954, "beta": 123.34}, "sites": [["Cs", "2a", 0, 0, 0], ["In", "4e", 0.2395, 0.0564, 0.7366], ["Cr", "2d", 0.5, 0, 0.5], ["F", "4e", 0.1964, 0.6506, 0.9529], ["F", "4e", 0.2849, 0.1212, 0.3109], ["F", "4e", 0.3779, 0.1734, 0.5857]]}}, "notes_on_the_results": {"notes": ["The lowest orders that were compared lie within 1 meV per magnetic atom of each other, so in this method the crystal would order only below about 10 K, if at all, unless other pairs of spins couple more strongly.", "The crystal's relaxation began in space group P2_1/c with 20 atoms in the primitive cell, and ended within 0.03 Å of the higher symmetry of space group Pnnm.", "Through its 3 F, In shares corners with 3 Cr. Through its 6 F, Cr shares corners with 6 In. That count leaves out Cs.", "The magnetic order is undecided, since the lowest states are too close to rank with confidence.", "The gap depends on the order: in r²SCAN+U and on the same k-points, another state, with opposed spins and no net moment, has a gap that is 0.19 eV wider.", "Occupations of the d shells' natural orbitals, out of 1 for each spin, with U = 1 eV on Cr: Cr, majority 0.98 × 2, 0.97, 0.24 × 2 and minority 0.20, 0.19, 0.08 × 3.", "The band gap is indirect, from a point near k = (0, 0.33, 0) to Γ. At their nearest, the two edges' k-points lie 0.23 Å⁻¹ apart. Both edges of the gap belong to the majority spin. The least direct gap within one spin lies at Γ. Here k is in the reciprocal axes of the conventional cell."]}, "run_times": {"relaxation_and_ground_state": ["The learned potential PET-OMat, first guess at the structure, which DFT may not use (20 atoms): 12 s on 4 vCPUs (AMD EPYC).", "r²SCAN+U single point, 4 runs (20 atoms): from 14 s (24 k-points, light settings) to 34 s (24 k-points, spin-polarised) on 4 vCPUs (Intel Xeon), summing to 95 s.", "r²SCAN+U single point, 7 runs (spin-polarised): from 11 s (20 atoms, 96 k-points) to 27 s (40 atoms, 12 k-points, light settings) on 16 vCPUs, summing to 1.7 min.", "r²SCAN+U relaxation, 6 runs (spin-polarised): from 18 s (20 atoms, 24 k-points, 4 steps) to 94 s (40 atoms, 48 k-points, 2 steps) on 16 vCPUs (Intel Xeon), summing to 4.3 min.", "r²SCAN+U single point with band energies, 2 runs (20 atoms, 96 k-points, spin-polarised): 18 s (bands at 74 k-points) and 25 s (bands at 15 k-points) on 16 vCPUs.", "Together these used 1.9 vCPU-hours."]}}